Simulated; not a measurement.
{"what": "the Hf 4f and O 1s XPS lines at a defect", "defect": "a vacancy of O", "place": "5.3 Å into the amorphous HfO₂ from interface 1, the upper (001) face of Si under HfO₂", "stack": "HfO₂ on Si(001)", "series": ["XPS lines: the O vacancy in a stack of HfO₂ on Si(001), by its depth at interface 1, the upper (001) face of Si under HfO₂"], "model": "The clean cell has 237 atoms and is 10.9 × 10.9 Å in the plane. It repeats 17 Å of Si and 14 Å of amorphous HfO₂, with no vacuum. The cell is a periodic stack of 17 Å of Si(001), at its own r²SCAN lattice in the plane, and 14 Å of amorphous HfO₂, of about 10.0 g/cm³. The channel's two faces have 24 Si–O and 4 Si–H bonds, and 2 Si–Si between their own atoms. The film has just enough oxygen to close every shell. The learned potentials NEP89 and PET-MAD melted the film and cooled it over about 160 ps, with restraints that kept the faces' chosen bonds, the layers and a small dipole, and kept it from crystallising. It was chosen from several such quenches for a clean gap and a weak field in the channel, in r²SCAN. r²SCAN made and undid 24 defects in it, to let it settle, and relaxed its atoms and its period. A real interface has many local structures, and this is only one model.", "method": "XPS binding energies by ΔSCF in VASP 6.6.1, with plane waves to 420 eV and PAW potentials, in the screened hybrid HSE06, the meta-GGA r²SCAN and the GGA PBEsol, each self-consistent. A binding energy is the total energy with one core electron taken from one atom, less the ground state's, with the atoms held. The valence electrons relax about the hole. The hole is spherical and has no spin, and the other core electrons are frozen, so there are no multiplets, spin–orbit splittings, satellites or widths. The structures were relaxed beforehand in our DFT code's HSE06. The runs have the one k-point (¼, ¼, ¼). The electron leaves the cell, and the hole's periodic images are removed by this study's own solution of Komsa and Pasquarello's model, with the layers' calculated optical permittivities. That leaves a lone hole at its nearest interface, with the thick layer on each side going on for ever, and with any layer of under 8.5 Å between them as it is. No layer has free carriers. The defect has the lowest form that a search found near its site, from starts that were built by rule or proposed by learned potentials. It's named as it was built, and its bonds show what it became. Only a few of the added and near atoms have a hole. Most near ones were picked for a bond to an added atom or for the largest change of their potential in our DFT code, so they aren't typical. Each charge has the spin that a search for lower electronic states found in our DFT code, and keeps it with the hole. Of the charges that stayed at the defect, those given are up to three that HSE06 has lowest as the Fermi level crosses the gap of Si, with the one at its top, and the neutral one of a bare O vacancy. None under −4 was tried, and those over +4 only for some impurities and added protons. The defect's own images are removed by that model too, with static permittivities, and its cell is lined up with the clean stack at the far atoms. The PAW files are H, Hf_sv_GW, O and Si_GW. VASP's warning from BRMIX comes once, as a charged cell's run starts from neutral atoms' densities, and is harmless there. Where mixing didn't settle, a run went on by direct minimisation, and any error from FEXCP is that first try's.", "known_errors": "Against measurements, this study's HSE06 values (r²SCAN's at metals) were off on average by 0.32 eV (28.4%) in 55 shifts of atoms at interfaces or defects (with the right sign in 50 of the 51 of 0.3 eV or more), 0.33 eV (12.1%) in 16 shifts between layers (with the right sign in 16 of the 16 of 0.3 eV or more) and 0.42 eV (42% of a typical shift of 1 eV) in 38 lines counted from another element's or from a metal's Fermi level. Our marks are 25% with nine right signs in ten for each of the first two groups, and 0.5 eV for the third. By those, the first misses. Without GeO₂'s values, whose miss led us to change Ge's PAW file, the first group was 0.29 eV (26.6%) off, and the first misses. 49 more measured values have no calculated one. A measured peak's assignment to a bonding is itself often inferred, and some were measured on another shell, as Ga's and Ge's 3d. Of the shifts in the first two groups, O's 12 were 0.50 eV (32.1%) off. As a test of the frozen core, HSE06's shifts between gas molecules were set against all-electron ΔSCF in PySCF: Hf 4f was, on average over 3 shifts, 0.29 eV (21%) too large; O 1s was, on average over 15 shifts, 0.02 eV (1%) off. In r²SCAN, a cell of twice the area moved six shifts in three clean stacks by up to 0.04 eV (4% of a shift of 1 eV), and a 4 × 4 mesh of k-points by up to 0.01. A shift between two layers includes this model's interface dipole. Its error can only be judged from the band offsets, which have the functional's own error too. In our DFT code's HSE06 its barrier for holes from Si into amorphous HfO₂, as a mean over its interfaces, is 0.20 eV (8%) under the median of 6 laboratories' measurements, which span 0.6 eV. Over this study's defects the size checks average 0.02, 0.03 and 0.07 eV at charges 0, ±1 and ±2 (about 9, 3 and 6% of the initial-state changes), though far-reaching forms have none. At ±3 and ±4, where few have one, the correction for the defect's images averages 0.4 eV (25%). No higher charge has one, so those are the least sure. ", "notes": ["With the defect in charge +2, the defect has rebonded, and left the site at which it was built; O214 lies 2.2 Å from its own site in the clean stack; O214 has moved onto the site of O201; 4 bonds beyond the defect's own atoms have formed or broken, so the changes include a rearrangement of the stack.", "A hole and its periodic images can pull an empty level under the filled ones, and the lowest state then has electrons in that level, which sudden photoemission need not put there. Where that happened or was likely, or the run didn't settle, the value is instead that of the state which direct minimisation reaches from the ground state's orbitals, with no empty bands, of which VASP warns. That is so in r²SCAN and PBEsol for Hf215 in the clean stack and Hf235 in the clean stack.", "No value is given where a run didn't converge or gave no result. That is so in HSE06 for Hf156 in charge +2.", "No value is given where the hole pulls an empty level under the filled ones, and draws electrons into it, which sudden photoemission need not do. That is so in r²SCAN and PBEsol for Hf156 in charge +2."], "conventions": "A shift is positive where the binding energy is higher, and counts from a layer's mean line in the clean stack: Hf 4f and O 1s from that of the amorphous HfO₂. A mean line is that of the layer's regular inner atoms, with their mean initial state and the mean screening of up to three of them. A shift's initial-state part is that of the core's Kohn–Sham level in the ground state, and its final-state part is the rest, which comes from how the hole is screened. Each binding energy is calculated as a difference from the same line in a gas, and put on an absolute scale by the measured O 1s at 539.9 eV in H₂O (as given in Huang, J. Chem. Theory Comput., 20, 7990, 2024). A shift uses no measured value. The valence edge of Si is its bulk's, at the layer's middle in the clean stack, in each functional's own bands, and a crystal's includes spin–orbit coupling. Its distance from this cell's last filled level is our DFT code's, with r²SCAN's for PBEsol. A measurement from the Fermi level is higher by that level's height over the edge. An IAO charge is an atom's charge in our DFT code's intrinsic atomic orbitals, in HSE06, without the hole. Atoms keep their numbers in the clean stack. A depth counts from the plane that divides two layers, which an interface's own atoms can lie on either side of. Interface 1 is the upper (001) face of Si under HfO₂. Interface 2 is the lower (001) face of Si under HfO₂. Added atoms follow the last. A change is an atom's binding energy with the defect, less its own in the clean stack. Places in Å count from the defect's centre, with z across the layers. In the model of the images the defect is three Gaussian charges of either sign, at that centre and 4 Å above and below it, which add up to its own and are fitted to the far atoms' levels. A size check is what a cell of twice the area, relaxed again, would add to a line's initial-state part, going by the potential at that atom in our DFT code's HSE06. The values don't include it.", "mean_lines_of_the_clean_stack": [{"line": "Hf 4f", "layer": "amorphous HfO₂", "inner_atoms": 27, "of_which_a_hole_counts_in_the_mean": 3, "shift_eV": "the zero", "Hf 4f binding energy from the valence edge of Si, less that of gaseous HfF₄ from the vacuum, eV": {"HSE06": -9.03, "r²SCAN": -8.69, "PBEsol": -8.5}, "standard_deviation_of_their_initial_state_shifts_in_PBEsol_eV": 0.25, "slope_of_the_layer's_initial_state_shifts_along_z_in_PBEsol_eV_per_nm": 0.28, "part of the line that is screening by the other layers, in the continuum model, eV": -0.06}, {"line": "O 1s", "layer": "amorphous HfO₂", "inner_atoms": 57, "of_which_a_hole_counts_in_the_mean": 3, "shift_eV": "the zero", "O 1s binding energy from the valence edge of Si, eV": {"HSE06": 529.99, "r²SCAN": 530.26, "PBEsol": 530.58}, "standard_deviation_of_their_initial_state_shifts_in_PBEsol_eV": 0.27, "slope_of_the_layer's_initial_state_shifts_along_z_in_PBEsol_eV_per_nm": 0.28, "part of the line that is screening by the other layers, in the continuum model, eV": -0.06}], "the_same_atoms_in_the_clean_stack": [{"atom": "Hf156", "place": "6.8 Å into the amorphous HfO₂ from interface 1", "bonds_angstrom": {"O201": 2.086, "O203": 2.089, "O176": 2.103, "O127": 2.117, "O234": 2.145, "O228": 2.157, "O218": 2.34}, "iao_charge": 1.57, "Hf 4f shift, eV": {"HSE06": -0.11, "r²SCAN": -0.1, "PBEsol": -0.1}, "parts_of_PBEsol's_shift_eV": {"initial_state": -0.07, "final_state": -0.03}}, {"atom": "O214", "place": "3.8 Å into the amorphous HfO₂ from interface 1", "bonds_angstrom": {"Hf163": 2.106, "Hf182": 2.151, "Hf136": 2.24, "Hf138": 2.242}, "iao_charge": -0.78, "O 1s shift, eV": {"HSE06": -0.24, "r²SCAN": -0.24, "PBEsol": -0.19}, "parts_of_PBEsol's_shift_eV": {"initial_state": -0.18, "final_state": -0.01}}, {"atom": "O199", "place": "3.4 Å into the amorphous HfO₂ from interface 1", "bonds_angstrom": {"Hf185": 2.035, "Hf146": 2.057, "Hf163": 2.06}, "bond_angles_degrees": [108, 108, 144], "iao_charge": -0.73, "O 1s shift, eV": {"HSE06": -0.35, "r²SCAN": -0.34, "PBEsol": -0.31}, "parts_of_PBEsol's_shift_eV": {"initial_state": -0.34, "final_state": 0.03}}, {"atom": "O128", "place": "7.2 Å into the amorphous HfO₂ from interface 1", "bonds_angstrom": {"Hf220": 1.955, "Hf136": 1.993, "Hf215": 2.54}, "bond_angles_degrees": [103, 107, 133], "iao_charge": -0.74, "O 1s shift, eV": {"HSE06": -0.66, "r²SCAN": -0.63, "PBEsol": -0.59}, "parts_of_PBEsol's_shift_eV": {"initial_state": -0.54, "final_state": -0.05}}], "with_the_defect": [{"charge": "+2", "net_spin_moment_mu_B": 0, "Fermi levels at which our DFT code's HSE06 has it lowest of the charges that stayed at the defect, in eV over the valence edge of Si where that layer comes nearest, in a gap of 1.13 eV": [0.0, 1.13], "place": "5.3 Å into the amorphous HfO₂ from interface 1", "new_bonds_angstrom": {"Hf156–O214": 2.25}, "broken_bonds_angstrom": {"O128–Hf215": 2.96, "Hf138–O214": 4.12, "Hf166–O177": 3.18, "Hf182–O214": 4.03}, "atoms_with_a_hole": [{"atom": "Hf156", "which": "2.0 Å from the defect's centre", "place": "6.8 Å into the amorphous HfO₂ from interface 1", "bonds_angstrom": {"O176": 2.078, "O127": 2.087, "O228": 2.128, "O234": 2.144, "O203": 2.149, "O214": 2.246, "O218": 2.364}, "iao_charge": 1.61, "size_check_eV": -0.1}, {"atom": "O214", "which": "0.4 Å from the defect's centre", "place": "5.1 Å into the amorphous HfO₂ from interface 1", "bonds_angstrom": {"Hf163": 2.01, "Hf136": 2.035, "Hf156": 2.246}, "bond_angles_degrees": [99, 129, 132], "iao_charge": -0.75, "O 1s shift, eV": {"HSE06": 0.31, "r²SCAN": 0.32, "PBEsol": 0.3}, "parts_of_PBEsol's_shift_eV": {"initial_state": 0.33, "final_state": -0.03}, "change_eV": {"HSE06": 0.55, "r²SCAN": 0.57, "PBEsol": 0.49}, "parts_of_PBEsol's_change_eV": {"initial_state": 0.5, "final_state": -0.01}, "size_check_eV": 0.01}, {"atom": "O199", "which": "2.7 Å from the defect's centre", "place": "3.5 Å into the amorphous HfO₂ from interface 1", "bonds_angstrom": {"Hf163": 2.017, "Hf185": 2.038, "Hf146": 2.078}, "bond_angles_degrees": [106, 107, 147], "iao_charge": -0.73, "O 1s shift, eV": {"HSE06": 0.32, "r²SCAN": 0.3, "PBEsol": 0.29}, "parts_of_PBEsol's_shift_eV": {"initial_state": 0.25, "final_state": 0.04}, "change_eV": {"HSE06": 0.66, "r²SCAN": 0.64, "PBEsol": 0.59}, "parts_of_PBEsol's_change_eV": {"initial_state": 0.6, "final_state": -0.01}, "size_check_eV": -0.07}, {"atom": "O128", "which": "2.6 Å from the defect's centre", "place": "7.2 Å into the amorphous HfO₂ from interface 1", "bonds_angstrom": {"Hf136": 1.945, "Hf220": 1.951, "Hf217": 2.784}, "bond_angles_degrees": [90, 129, 140], "iao_charge": -0.72, "O 1s shift, eV": {"HSE06": -0.15, "r²SCAN": -0.12, "PBEsol": -0.12}, "parts_of_PBEsol's_shift_eV": {"initial_state": -0.05, "final_state": -0.07}, "change_eV": {"HSE06": 0.52, "r²SCAN": 0.51, "PBEsol": 0.48}, "parts_of_PBEsol's_change_eV": {"initial_state": 0.49, "final_state": -0.01}, "size_check_eV": 0.01}], "near_atoms_angstrom": {"O214": [-0.3, 0.12, -0.14], "Hf156": [0.91, 1.05, 1.51], "Hf163": [0.04, 0.13, -2.12], "Hf136": [-1.87, -0.57, 0.95], "O228": [-1.15, 1.03, 2.08], "O203": [2.25, 1.29, -0.15], "O128": [-0.6, -1.67, 1.93], "O199": [1.63, -1.07, -1.82], "O191": [-0.35, 2.18, -1.8], "O219": [0.38, -3.03, -0.39], "O177": [-1.11, -1.42, -2.55], "O234": [0.55, 3.0, 0.69], "O127": [1.67, -0.5, 2.68], "O200": [-2.83, -2.0, -0.29], "O195": [1.79, 1.31, -2.71], "Hf142": [1.54, 2.93, -1.36], "O193": [-2.48, 2.65, -0.18]}, "PBEsol's initial-state changes of the near atoms' lines, with no hole, eV": {"O214 1s": 0.5, "Hf156 4f": 0.62, "Hf163 4f": 0.21, "Hf136 4f": 0.29, "O228 1s": 0.31, "O203 1s": 0.55, "O128 1s": 0.49, "O199 1s": 0.6, "O191 1s": 0.41, "O219 1s": 0.3, "O177 1s": 0.3, "O234 1s": 0.48, "O127 1s": 0.22, "O200 1s": 0.24, "O195 1s": 0.48, "Hf142 4f": 0.57, "O193 1s": 0.38}}, {"charge": "0", "net_spin_moment_mu_B": 0, "Fermi levels at which our DFT code's HSE06 has it lowest of the charges that stayed at the defect, in eV over the valence edge of Si where that layer comes nearest, in a gap of 1.13 eV": "none", "place": "5.3 Å into the amorphous HfO₂ from interface 1", "broken_bonds_angstrom": {"O128–Hf215": 3.0}, "atoms_with_a_hole": [{"atom": "Hf156", "which": "2.1 Å from the defect's centre", "place": "6.8 Å into the amorphous HfO₂ from interface 1", "bonds_angstrom": {"O203": 2.062, "O176": 2.094, "O127": 2.11, "O228": 2.129, "O234": 2.152, "O218": 2.415}, "iao_charge": 1.41, "Hf 4f shift, eV": {"HSE06": -0.65, "r²SCAN": -0.62, "PBEsol": -0.51}, "parts_of_PBEsol's_shift_eV": {"initial_state": -0.03, "final_state": -0.48}, "change_eV": {"HSE06": -0.55, "r²SCAN": -0.52, "PBEsol": -0.41}, "parts_of_PBEsol's_change_eV": {"initial_state": 0.04, "final_state": -0.45}, "size_check_eV": 0.0}, {"atom": "O214", "which": "2.5 Å from the defect's centre", "place": "3.9 Å into the amorphous HfO₂ from interface 1", "bonds_angstrom": {"Hf163": 2.087, "Hf136": 2.166, "Hf182": 2.177, "Hf138": 2.257}, "iao_charge": -0.75, "O 1s shift, eV": {"HSE06": -0.22, "r²SCAN": -0.21, "PBEsol": -0.14}, "parts_of_PBEsol's_shift_eV": {"initial_state": 0.0, "final_state": -0.14}, "change_eV": {"HSE06": 0.02, "r²SCAN": 0.03, "PBEsol": 0.06}, "parts_of_PBEsol's_change_eV": {"initial_state": 0.18, "final_state": -0.12}, "size_check_eV": 0.01}, {"atom": "O199", "which": "2.6 Å from the defect's centre", "place": "3.6 Å into the amorphous HfO₂ from interface 1", "bonds_angstrom": {"Hf185": 2.039, "Hf163": 2.042, "Hf146": 2.069}, "bond_angles_degrees": [107, 107, 145], "iao_charge": -0.73, "O 1s shift, eV": {"HSE06": -0.33, "r²SCAN": -0.31, "PBEsol": -0.26}, "parts_of_PBEsol's_shift_eV": {"initial_state": -0.23, "final_state": -0.03}, "change_eV": {"HSE06": 0.02, "r²SCAN": 0.03, "PBEsol": 0.04}, "parts_of_PBEsol's_change_eV": {"initial_state": 0.11, "final_state": -0.07}, "size_check_eV": 0.01}, {"atom": "O128", "which": "2.4 Å from the defect's centre", "place": "7.0 Å into the amorphous HfO₂ from interface 1", "bonds_angstrom": {"Hf220": 1.938, "Hf136": 1.969}, "bond_angles_degrees": [136], "iao_charge": -0.72, "O 1s shift, eV": {"HSE06": -0.91, "r²SCAN": -0.85, "PBEsol": -0.79}, "parts_of_PBEsol's_shift_eV": {"initial_state": -0.57, "final_state": -0.22}, "change_eV": {"HSE06": -0.25, "r²SCAN": -0.22, "PBEsol": -0.2}, "parts_of_PBEsol's_change_eV": {"initial_state": -0.03, "final_state": -0.17}, "size_check_eV": -0.01}], "near_atoms_angstrom": {"Hf163": [-0.04, 0.01, -1.99], "Hf136": [-1.83, -0.39, 0.68], "Hf156": [0.91, 1.04, 1.52], "O128": [-0.67, -1.6, 1.72], "O214": [-2.04, 0.12, -1.42], "O228": [-1.17, 1.06, 1.97], "O203": [2.21, 1.35, -0.05], "O199": [1.63, -1.13, -1.7], "O191": [-0.37, 2.17, -1.75], "O219": [0.44, -3.06, -0.35], "O234": [0.52, 3.01, 0.75], "O177": [-0.9, -1.93, -2.43], "O127": [1.67, -0.51, 2.73], "O195": [1.71, 1.2, -2.63], "Hf142": [1.5, 2.89, -1.32], "O200": [-2.85, -2.06, -0.26], "O193": [-2.48, 2.73, -0.18]}, "PBEsol's initial-state changes of the near atoms' lines, with no hole, eV": {"Hf163 4f": -0.19, "Hf136 4f": -0.24, "Hf156 4f": 0.04, "O128 1s": -0.03, "O214 1s": 0.18, "O228 1s": 0.17, "O203 1s": 0.13, "O199 1s": 0.11, "O191 1s": 0.04, "O219 1s": -0.05, "O234 1s": 0.01, "O177 1s": 0.03, "O127 1s": -0.02, "O195 1s": 0.0, "Hf142 4f": 0.03, "O200 1s": 0.03, "O193 1s": 0.0}}], "agreement_of_the_functionals_on_the_changes": {"margin": 0.1, "all methods": {"on_each_atom's_sign": {"agree": 5, "disagree": 0, "too_close_to_tell": 2}, "on_each_pair's_order": {"agree": 18, "disagree": 0, "too_close_to_tell": 3}}, "r²SCAN against HSE06": {"on_each_atom's_sign": {"agree": 5, "disagree": 0, "too_close_to_tell": 2}, "on_each_pair's_order": {"agree": 18, "disagree": 0, "too_close_to_tell": 3}, "mean_difference": 0.01, "mean_absolute_difference_as_percent_of_the_mean_size": 5.1, "mean_absolute_difference_in_changes_between_atoms_as_percent_of_their_mean_size": 4.2}, "PBEsol against HSE06": {"on_each_atom's_sign": {"agree": 5, "disagree": 0, "too_close_to_tell": 2}, "on_each_pair's_order": {"agree": 18, "disagree": 0, "too_close_to_tell": 3}, "mean_difference": 0.0114, "mean_absolute_difference_as_percent_of_the_mean_size": 16.3, "mean_absolute_difference_in_changes_between_atoms_as_percent_of_their_mean_size": 16.2}}, "median minutes for one hole on 32 CPUs, with each functional starting from the last one's orbitals": {"PBEsol": 6.1, "r²SCAN": 7.1, "HSE06": 34.3}, "run_times": ["single points of the ground state in VASP, in PBEsol, then r²SCAN, then HSE06, 3 runs (236 to 237 atoms): 2,324 to 3,259 s each on 32 vCPUs (AMD EPYC, Intel Xeon).", "single points with a core hole in VASP, in PBEsol, then r²SCAN, then HSE06, 18 runs (236 to 237 atoms): 1,766 to 12,295 s each on 32 vCPUs (AMD EPYC, Intel Xeon).", "single points with a core hole and no empty bands in VASP, from PBEsol's ground state, in PBEsol, then r²SCAN, 2 runs (237 atoms): 1,049 to 1,112 s each on 32 vCPUs (AMD EPYC)."]}